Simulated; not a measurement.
{"formula": "PbSe", "space_group": "Fm-3m", "property": "point defect", "of": {"defect": "Pb vacancy"}, "method": {"name": "r²SCAN+rVV10 supercell at one k-point, searched from several starting structures in PBEsol, corrected for its size, and set against HSE06's band edges, with the energies of the states that are stable or nearly so from a larger supercell of 128 atoms", "program": "VASP 6.6.1, with our DFT code for the band edges and the permittivity, and pydefect 0.10.1 for the correction", "known_error": "This sort of defect wasn't checked systematically, but donors' levels deeper than 0.1 eV were 0.4 eV from measured ones on average, and anion vacancies' 0.6 eV; formation energies were 0.5 eV off for Schottky and Frenkel pairs, nearly all in halides, and a like calculation of neutral oxygen vacancies was 0.8 eV off; those tests had no larger supercell."}, "notes": ["Charges from +2 to −2 were calculated, in a supercell of 54 atoms whose images lie 13.0 Å apart. There, at one mean-value k-point, away from Γ, VASP relaxed 20 defect structures with PBEsol, and then, with r²SCAN+rVV10, the best at each charge that the defect held. A relaxation stops, often at its first step in the second functional, once it is predicted to gain under 4 meV more in the first or 8 meV in the second, and that gain is counted. One that runs out of steps may have up to 50 meV left. The size correction (after Kumagai and Oba) uses a static permittivity of over 200.", "At a charge of 0 or above, the vacancy's holes can bond the anions around it in many ways. So further starting structures brought those anions together, or moved one towards the empty site. The most promising new structures, if any, were also relaxed in r²SCAN+rVV10, and count where it finds them clearly lower. A still lower one isn't ruled out.", "The remaining notes are on the crystal's structure and ground state.", "Without spin–orbit coupling, the gap in r²SCAN+rVV10 of a compound of Pb, Bi or Po can be far wider than the real one, as it is in PbTe and Bi₂Te₃.", "With spin–orbit coupling a gap in r²SCAN+rVV10 is usually too narrow, so it needn't be nearer the real one than the gap without."], "caution": "Some of these results are doubtful; see the notes after them.", "structure": {"cell": {"a": 6.14}, "sites": [["Pb", "4a", 0, 0, 0], ["Se", "4b", 0.5, 0.5, 0.5]], "relaxed_in": "r²SCAN+rVV10", "starting_structure": "a measured one from the Crystallography Open Database"}, "values": {"host_band_gap_eV": 0.72, "stable_charges": [0, -1, -2], "transition_levels": [{"charges": "0/-1", "above_valence_band_eV": 0.0, "below_conduction_band_eV": 0.72, "kind": "shallow acceptor"}, {"charges": "-1/-2", "above_valence_band_eV": 0.0, "below_conduction_band_eV": 0.72, "kind": "shallow acceptor"}], "formation_energy_with_fermi_level_at_valence_band_top_eV": {"0": 0.7, "-1": 0.7, "-2": 0.7}, "formation_energy_with_fermi_level_in_mid_gap_eV": -0.02, "growth_for_these_energies": {"favours_the_defect": "most", "chemical_potentials_from_elements_at_0_K_eV": {"Pb": -1.34}, "in_equilibrium_with": ["elemental Se"]}, "opposite_growth": {"chemical_potentials_from_elements_at_0_K_eV": {"Pb": 0.0}, "in_equilibrium_with": ["elemental Pb"], "adds_to_formation_energy_eV": 1.34}}, "ground_state": {"method": "r²SCAN+rVV10", "program": "our DFT code", "energy_above_hull_meV_per_atom": 0, "magnetic_order": "none"}, "notes_on_the_results": {"notes": ["Aligned by the mean electrostatic potential, HSE06's valence-band top lies 0.11 eV below r²SCAN+rVV10's, and its conduction-band bottom 0.04 eV above r²SCAN+rVV10's, whose gap is 0.57 eV with the supercell's settings. Spin–orbit coupling is left out, and may narrow that gap by up to about 1 eV. Unless it is said below, a deep level stays put while those edges move, so its depth changes by that edge's shift.", "With r²SCAN+rVV10, VASP also relaxed the states that are stable or nearly so in a larger supercell, of 128 atoms whose images lie 17.4 Å apart, and corrected them likewise. That changed their energies by +0.08 eV at −2. The results include those changes, while the structures and any other state's energy are the first cell's. Counting from the valence-band top, the first cell alone gave (0/−1) shallow, under 0.01 eV from the valence-band top by a hydrogen-like model; (−1/−2) shallow, under 0.01 eV from the valence-band top by a hydrogen-like model.", "The level (0/−1) is shallow: no deeper state of its hole was found by a search that began in PBEsol, and a hydrogen-like model with a calculated band mass of 0.15 free-electron masses binds it by under 0.01 eV. The level (−1/−2) is shallow: no deeper state of its hole was found by a search that began in PBEsol, and a hydrogen-like model with a calculated band mass of 0.15 free-electron masses binds it by under 0.01 eV.", "At a charge of −2, its 6 nearest Se (at first 3.07 Å away) move about 0.05 Å outwards.", "With the Fermi level at the valence-band top, the formation energy is 1.73 eV at a charge of +2 and 2.08 eV at +1. By these runs those charges are never stable, and in a larger cell the defect may not keep them.", "With the Fermi level less than 0.37 eV below the conduction-band bottom its energy is below zero, so it would form until it had pushed the Fermi level back.", "The remaining notes are on the crystal's structure and ground state.", "An estimate puts this formula's other structure higher. It rests on a stored DFT result in our DFT code's r²SCAN+rVV10."]}, "run_times": {"this_property": ["Our DFT code, r²SCAN single point, 2 runs (2 atoms): 3 s (6×6×6 k-mesh) and 5 s (9×9×9 k-mesh) on 4 vCPUs.", "Our DFT code, r²SCAN single point with band energies, 3 runs (2 atoms, 7×7×7 k-mesh): from 3 s (bands at 3 k-points) to 5 s (bands at 4 k-points) on 4 vCPUs, summing to 13 s.", "Our DFT code, HSE06 single point (2 atoms, 6×6×6 k-mesh): 5 s on 16 vCPUs (AMD EPYC).", "Our DFT code, r²SCAN DFPT Γ-point phonons, permittivity and Born charges with their ground state (2 atoms, 9×9×9 k-mesh, further k-points of its own for the field's response): 30 s on 4 vCPUs (Intel Xeon).", "Our DFT code, r²SCAN DFPT Γ-point phonons with their ground state (2 atoms, 14×14×14 k-mesh): 6 s on 16 vCPUs (AMD EPYC).", "pydefect, finite-size charge corrections, 18 runs: 2 to 3 s each on 4 vCPUs, summing to 44 s.", "Its runs, timed or not, include those on the perfect crystal, and any on an element, but not those behind its hull of competing phases."]}}